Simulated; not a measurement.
{"formula": "Ni2RhPt6", "space_group": "C2/m", "property": "altermagnetism and spin splitting", "method": {"name": "r²SCAN", "program": "dft", "known_error": "Its classing of a given order agreed with a second analysis for all 137 antiferromagnets in our tests, so it is as sure as the calculated order and structure."}, "notes": ["The values leave out spin–orbit coupling.", "The remaining notes are on the crystal's structure and ground state.", "r²SCAN can give a metal moments that are too large, or that the real one lacks, and can choose the wrong order."], "values": {"is_altermagnet": false, "largest_spin_moment_within_a_sphere_μB": 1.23}, "structure": {"cell": {"a": 14.108, "b": 2.736, "c": 8.198, "beta": 124.97}, "sites": [["Ni", "4i", 0.336, 0, 0.6688], ["Rh", "2a", 0, 0, 0], ["Pt", "4i", 0.005, 0, 0.333], ["Pt", "4i", 0.3247, 0, 0.3418], ["Pt", "4i", 0.3357, 0, 0.9965]], "relaxed_in": "r²SCAN", "starting_structure": "a calculated one from the Alexandria database"}, "ground_state": {"method": "r²SCAN", "program": "dft", "energy_above_hull_meV_per_atom": 11, "magnetic_order": "antiferromagnetic"}, "notes_on_the_results": {"notes": ["In the calculated order, spins are parallel out to 5.50 Å, and opposed in all of the Ni–Ni pairs at 6.62 Å and in all of the Ni–Rh pairs at 6.68 Å. The real crystal's pattern can be another.", "It isn't an altermagnet, since a translation takes one spin's atoms to the other's, which makes the two spins' bands the same at every k-point. None of the orders that were searched is one."]}}